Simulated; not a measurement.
{"formula": "ScSn2", "space_group": "I4_1/amd", "property": "shifts of the vibrations at Γ with pressure", "method": {"name": "harmonic modes at Γ, from force constants by perturbation theory in r²SCAN, in cells with 2% less and more volume, with the shape and atoms relaxed", "program": "The DFT code, with our own scripts for the modes and their slopes", "known_error": "In our only test on a metal, Sb, the slope was nearly twice the measured one, while in 14 insulators without moments, half of 62 measured slopes, all under 10 cm⁻¹ per GPa, were met within 0.4."}, "notes": ["A Grüneisen parameter is −d ln ν/d ln V, and a slope is that times the frequency over the bulk modulus, both at zero pressure and 0 K.", "Under 50 cm⁻¹ neither a Grüneisen parameter nor a slope counts as a value, since a small error in the forces can change them much.", "In our tests, two codes' Grüneisen parameters differed by up to 0.15 for lines above 170 cm⁻¹, and mostly by up to 0.4 for those from 90 to 150, and none under 90 was compared. For a line near 90 cm⁻¹ that pressure softens fast, they were −5.9 and −4.4.", "In our tests on 20 non-magnetic metals in r²SCAN, 1.5 times the k-points along each axis changed the highest line's Grüneisen parameter by 3% or less in 18, and by 10 and 14% in the other two.", "The k-points can move a metal's low modes far: in our tests a denser mesh raised one by half in one metal, and made a large imaginary one real in another.", "The values leave out spin–orbit coupling."], "caution": "Some of these results are doubtful; see the notes after them.", "values": {"highest_mode_slope_cm-1_per_GPa": 5.8, "highest_mode_gruneisen_parameter": 1.74, "least_gruneisen_parameter_of_modes_from_50_cm-1": 1.3, "modes": [{"frequency_cm-1": 41, "symmetry": "Eg", "allowed_in": "Raman", "gruneisen_parameter": null, "slope_cm-1_per_GPa": null, "kinetic_energy_and_motion": "Sn 98%"}, {"frequency_cm-1": 49, "symmetry": "Eu", "allowed_in": "infrared", "gruneisen_parameter": null, "slope_cm-1_per_GPa": null, "kinetic_energy_and_motion": "Sn 80%, Sc 20%"}, {"frequency_cm-1": 59, "symmetry": "Eu", "allowed_in": "infrared", "gruneisen_parameter": 2.2, "slope_cm-1_per_GPa": 2.0, "kinetic_energy_and_motion": "Sn 93%"}, {"frequency_cm-1": 69, "symmetry": "A2u", "allowed_in": "infrared", "gruneisen_parameter": 2.6, "slope_cm-1_per_GPa": 2.7, "kinetic_energy_and_motion": "Sn 100%"}, {"frequency_cm-1": 71, "symmetry": "B1g", "allowed_in": "Raman", "gruneisen_parameter": 2.5, "slope_cm-1_per_GPa": 2.6, "kinetic_energy_and_motion": "Sn 92%"}, {"frequency_cm-1": 72, "symmetry": "B1g", "allowed_in": "Raman", "gruneisen_parameter": 2.2, "slope_cm-1_per_GPa": 2.4, "kinetic_energy_and_motion": "Sn 95%"}, {"frequency_cm-1": 73, "symmetry": "B2u", "allowed_in": "neither Raman nor infrared", "gruneisen_parameter": 2.4, "slope_cm-1_per_GPa": 2.6, "kinetic_energy_and_motion": "Sn 98%"}, {"frequency_cm-1": 74, "symmetry": "Eg", "allowed_in": "Raman", "gruneisen_parameter": 2.3, "slope_cm-1_per_GPa": 2.6, "kinetic_energy_and_motion": "Sn 86%"}, {"frequency_cm-1": 94, "symmetry": "A2u", "allowed_in": "infrared", "gruneisen_parameter": 2.5, "slope_cm-1_per_GPa": 3.4, "kinetic_energy_and_motion": "Sn 93%"}, {"frequency_cm-1": 118, "symmetry": "Eg", "allowed_in": "Raman", "gruneisen_parameter": 1.3, "slope_cm-1_per_GPa": 2.4, "kinetic_energy_and_motion": "Sn 65%, Sc 35%"}, {"frequency_cm-1": 130, "symmetry": "A1g", "allowed_in": "Raman", "gruneisen_parameter": 1.6, "slope_cm-1_per_GPa": 3.2, "kinetic_energy_and_motion": "Sn 87%"}, {"frequency_cm-1": 134, "symmetry": "B1g", "allowed_in": "Raman", "gruneisen_parameter": 1.3, "slope_cm-1_per_GPa": 2.7, "kinetic_energy_and_motion": "Sn 92%"}, {"frequency_cm-1": 143, "symmetry": "Eg", "allowed_in": "Raman", "gruneisen_parameter": 1.8, "slope_cm-1_per_GPa": 3.9, "kinetic_energy_and_motion": "Sn 100%"}, {"frequency_cm-1": 143, "symmetry": "Eu", "allowed_in": "infrared", "gruneisen_parameter": 1.6, "slope_cm-1_per_GPa": 3.5, "kinetic_energy_and_motion": "Sn 100%"}, {"frequency_cm-1": 163, "symmetry": "B2u", "allowed_in": "neither Raman nor infrared", "gruneisen_parameter": 2.1, "slope_cm-1_per_GPa": 5.2, "kinetic_energy_and_motion": "Sc 98%"}, {"frequency_cm-1": 165, "symmetry": "A2u", "allowed_in": "infrared", "gruneisen_parameter": 1.6, "slope_cm-1_per_GPa": 4.1, "kinetic_energy_and_motion": "Sc 77%, Sn 23%"}, {"frequency_cm-1": 182, "symmetry": "B1g", "allowed_in": "Raman", "gruneisen_parameter": 2.0, "slope_cm-1_per_GPa": 5.5, "kinetic_energy_and_motion": "Sc 78%, Sn 22%"}, {"frequency_cm-1": 186, "symmetry": "A1g", "allowed_in": "Raman", "gruneisen_parameter": 2.28, "slope_cm-1_per_GPa": 6.3, "kinetic_energy_and_motion": "Sc 87%"}, {"frequency_cm-1": 194, "symmetry": "Eu", "allowed_in": "infrared", "gruneisen_parameter": 1.78, "slope_cm-1_per_GPa": 5.2, "kinetic_energy_and_motion": "Sc 78%, Sn 22%"}, {"frequency_cm-1": 201, "symmetry": "Eg", "allowed_in": "Raman", "gruneisen_parameter": 2.05, "slope_cm-1_per_GPa": 6.2, "kinetic_energy_and_motion": "Sc 83%, Sn 17%"}, {"frequency_cm-1": 205, "symmetry": "Eg", "allowed_in": "Raman", "gruneisen_parameter": 1.87, "slope_cm-1_per_GPa": 5.8, "kinetic_energy_and_motion": "Sc 65%, Sn 35%"}, {"frequency_cm-1": 221, "symmetry": "Eu", "allowed_in": "infrared", "gruneisen_parameter": 1.74, "slope_cm-1_per_GPa": 5.8, "kinetic_energy_and_motion": "Sc 79%, Sn 21%"}], "bulk_modulus_GPa": 67, "percent_change_of_axes_for_1_percent_of_volume": {"a": 0.25, "c": 0.5}}, "structure": {"origin_choice": 2, "cell": {"a": 4.241, "c": 31.395}, "sites": [["Sc", "8e", 0, 0.25, 0.0491], ["Sn", "4a", 0, 0.75, 0.125], ["Sn", "4b", 0, 0.25, 0.375], ["Sn", "8e", 0, 0.25, 0.2174]], "relaxed_in": "r²SCAN", "starting_structure": "a measured one from the Crystallography Open Database"}, "ground_state": {"method": "r²SCAN", "program": "dft", "energy_above_hull_meV_per_atom": 0, "magnetic_order": "none"}, "notes_on_the_results": {"notes": ["If it's really a metal, free electrons largely hide the infrared lines.", "A separate calculation of its harmonic spectrum, by frozen waves, found no imaginary mode at its own wavevectors."]}, "run_times": {"this_property": ["r²SCAN relaxation in a fixed cell, 3 runs (12 atoms, 324 k-points): from 25 s (3 steps) to 59 s (2 steps) on 4 vCPUs, summing to 1.8 min.", "r²SCAN relaxation in a fixed cell, 2 runs (12 atoms, 324 k-points): 10 s (2 steps) and 11 s (1 step) on 16 vCPUs (AMD EPYC).", "r²SCAN DFPT Γ-point phonons with their ground state, 3 runs (12 atoms, 324 k-points): 23 to 31 min each on 16 vCPUs (AMD EPYC), summing to 81 min.", "Together these used 22 vCPU-hours."]}}